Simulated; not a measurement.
{"formula": "Ba7In3N2", "space_group": "Cmmm", "property": "electric field gradients and quadrupole couplings", "method": {"name": "r²SCAN", "program": "dft", "known_error": "In our tests on 74 crystals, none a known magnet or with a U, 83 quadrupole couplings lay typically 10% from the measured ones, but small ones can be far off, and in four salts with nearly degenerate d orbitals Fe's Mössbauer splittings were mostly 1.6 to 3 times too large."}, "notes": ["The gradients are for atoms at rest. Vzz is the tensor's principal value of largest size. A coupling is the size of eQVzz/h, for the isotope's tabulated quadrupole moment Q (Stone, IAEA, INDC(NDS)-0833, 2021). A site's number counts its element's sites in the structure's order.", "Spin–orbit coupling is left out, which can move the gradients at and beside In. In our tests it moved some heavy elements' by next to nothing, and Bi's in Bi₂Se₃ by over half.", "The gradients are those of the magnetic state, whose order, uneven filling of the orbitals or slight distortion can give a site a gradient or an asymmetry that the structure's symmetry forbids. Where it makes a site's atoms differ, the largest is given. An NQR line leaves out the hyperfine field of that order, which would split it.", "The remaining notes are on the crystal's structure and ground state.", "r²SCAN can give a metal moments that are too large, or that the real one lacks, and can choose the wrong order."], "caution": "Some of these results are doubtful; see the notes after them.", "values": {"sites": {"Ba1": {"Vzz_1e21_V_per_m2": -14.4, "asymmetry": 0.3, "isotope": "137Ba", "quadrupole_coupling_size_MHz": 81.9, "highest_NQR_line_MHz": 41.6}, "Ba2": {"Vzz_1e21_V_per_m2": -10.3, "asymmetry": 0.83, "isotope": "137Ba", "quadrupole_coupling_size_MHz": 58.9, "highest_NQR_line_MHz": 32.7}, "Ba3": {"Vzz_1e21_V_per_m2": -28.7, "asymmetry": 0.05, "isotope": "137Ba", "quadrupole_coupling_size_MHz": 164, "highest_NQR_line_MHz": 82.0}, "Ba4": {"Vzz_1e21_V_per_m2": -25.5, "asymmetry": 0.07, "isotope": "137Ba", "quadrupole_coupling_size_MHz": 146, "highest_NQR_line_MHz": 72.9}, "In1": {"Vzz_1e21_V_per_m2": 16.3, "asymmetry": 0.05, "Vzz_axis": "along a", "isotope": "115In", "quadrupole_coupling_size_MHz": 305, "highest_NQR_line_MHz": 50.8}, "In2": {"Vzz_1e21_V_per_m2": -3.83, "asymmetry": 0.45, "Vzz_axis": "at 13° to its shortest bond (to In)", "isotope": "115In", "quadrupole_coupling_size_MHz": 71.5, "highest_NQR_line_MHz": 11.7}, "N": {"Vzz_1e21_V_per_m2": -0.63, "asymmetry": 0.31, "isotope": "14N", "quadrupole_coupling_size_MHz": 0.309, "highest_NQR_line_MHz": 0.256}}}, "structure": {"cell": {"a": 5.371, "b": 27.588, "c": 5.674}, "sites": [["Ba", "2a", 0, 0, 0], ["Ba", "4i", 0, 0.1996, 0], ["Ba", "4i", 0, 0.4039, 0], ["Ba", "4j", 0, 0.1082, 0.5], ["In", "2c", 0.5, 0, 0.5], ["In", "4j", 0, 0.2868, 0.5], ["N", "4i", 0, 0.1097, 0]], "relaxed_in": "r²SCAN", "starting_structure": "a calculated one from the Alexandria database"}, "ground_state": {"method": "r²SCAN", "program": "dft", "energy_above_hull_meV_per_atom": 35, "magnetic_order": "antiferromagnetic"}, "notes_on_the_results": {"notes": ["At In2, a coarser mesh of k-points changes the gradient by 9%.", "By Löwdin's projections, In1's p orbital along the axis of Vzz holds 0.61 electrons, and the two across it 0.86 each on average; In2's p orbital along the axis of Vzz holds 0.74 electrons, and the two across it 0.69 each on average. These counts move charge from anions to cations, so they compare only between sites with like neighbours, and to about 0.03 electron. In our tests such counts followed large changes of a gradient, but not always those of about 10%.", "At Ba1, Ba2, Ba3, Ba4 and N, a coarser mesh of k-points may change the gradient by up to a quarter, or by 0.04 × 10²¹ V/m² where it is small.", "Where the asymmetry is near 1, Vzz's sign and axis say little.", "The remaining notes are on the crystal's structure and ground state.", "In its magnetic order, a distortion strains the crystal by up to 0.5% and shifts atoms by up to 0.06 Å, which is averaged out in the structure that is given."]}, "run_times": {"this_property": ["r²SCAN single point with electric field gradients (24 atoms, 240 k-points, spin-polarised): 13 min on 32 vCPUs (AMD EPYC).", "r²SCAN single point with electric field gradients, 2 runs (24 atoms, spin-polarised): 1.9 min (120 k-points) and 3.4 min (240 k-points) on 16 vCPUs (AMD EPYC).", "r²SCAN single point (24 atoms, 120 k-points, spin-polarised): 2.1 min on 16 vCPUs (AMD EPYC).", "Together these used 9.1 vCPU-hours."]}}